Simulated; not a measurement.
{"formula": "BaZn(SeO3)2", "space_group": "P2_1/c", "property": "orbital make-up of the electronic states", "method": {"name": "r²SCAN, with Löwdin's projections of the states", "program": "our DFT code", "known_error": "In our tests on 61 crystals, our DFT code and VASP agreed within 0.05 eV on a centre and 1 point on a share nine times in ten, but another choice of orbitals often changes a share by 10 to 60% of itself, and typically moves a centre by 0.1 eV, or by 0.3 for an early metal's d and 0.7 for a metal's p."}, "notes": ["Our DFT code projects the states on free atoms' orbitals, made orthogonal by Löwdin's method, and our own script averages over energy, so counts and shares are approximate.", "A shell's centre is the mean energy of the middle 80% of its filled states, over all its element's atoms, and its marks are the means around their 10% and 90% points. Its count includes its share of the bonds, so a formally empty shell has one too.", "What a shell has below the lowest energy that is counted, as in the 2s bands of N, O and F, is left out, so its count can be short.", "In our tests against measurement (in arXiv:1505.05245 and arXiv:2007.11150), r²SCAN put the d states of Zn and Cd 1.6 to 3.2 eV too high.", "Energies are from the valence-band top, and states are counted down to −12 eV, or −17 for Ba 5p and Zn 3d. A shell may have gaps between its marks, so its centre is a mean and needn't be a level. Weight in a distant band can pull a mark far out, and the centre too.", "The shares of the highest filled and the lowest empty state are means over any states that are degenerate with them. Those within 0.3 eV can differ, since a flatter band nearby can outweigh that state.", "The rest of the states lies in shells that aren't named, such as most elements' outer s, or in no orbital, as between the atoms. Most metals' empty p shells aren't projected on, so their neighbours' counts and shares take in part of that weight.", "The empty d shell of Ba is projected on for the shares, and not for the counts.", "The d shell of Ba is wide enough to take in part of the neighbours' states, so its weight in the filled states can be too high.", "These states are calculated without spin–orbit coupling, which would split Ba 5p and Se 4p.", "The remaining notes are on the crystal's structure and ground state.", "A crystal with this formula and space group has been made, but this one began from another, predicted structure, and needn't have the same arrangement of atoms.", "The gap in r²SCAN is typically 20 to 30% too narrow, by our tests."], "values": {"filled_shells": {"Ba 5p": {"electrons_per_atom": 5.9, "centre_eV": -10.4, "lower_mark_eV": -11.0, "upper_mark_eV": -9.3}, "Zn 3d": {"electrons_per_atom": 9.9, "centre_eV": -4.34, "lower_mark_eV": -5.7, "upper_mark_eV": -2.4}, "Se 4p": {"electrons_per_atom": 2.1, "centre_eV": -4.62, "lower_mark_eV": -6.6, "upper_mark_eV": -1.2}, "O 2p": {"electrons_per_atom": 5.0, "centre_eV": -2.5, "lower_mark_eV": -6.3, "upper_mark_eV": -0.5}}, "shares_within_0.3_eV_of_the_valence_band_top_percent": {"O 2p": 73, "Se 4p": 10, "Zn 3d": 4, "Ba 5d": 1, "the rest": 11}, "shares_within_0.3_eV_of_the_conduction_band_bottom_percent": {"Se 4p": 45, "O 2p": 24, "Ba 5d": 7, "the rest": 24}, "shares_of_the_highest_filled_state_percent": {"O 2p": 70, "Se 4p": 12, "Zn 3d": 4, "Ba 5d": 1, "the rest": 13}, "shares_of_the_lowest_empty_state_percent": {"Se 4p": 50, "O 2p": 26, "Ba 5d": 5, "the rest": 19}}, "structure": {"cell": {"a": 5.812, "b": 13.123, "c": 8.604, "beta": 92.92}, "sites": [["Ba", "4e", 0.21, 0.2003, 0.2045], ["Zn", "4e", 0.352, 0.6392, 0.5803], ["Se", "4e", 0.2483, 0.6324, 0.9489], ["Se", "4e", 0.2588, 0.0063, 0.7857], ["O", "4e", 0.009, 0.6754, 0.0288], ["O", "4e", 0.1556, 0.5785, 0.4168], ["O", "4e", 0.184, 0.6722, 0.7619], ["O", "4e", 0.3087, 0.1182, 0.8865], ["O", "4e", 0.4544, 0.7209, 1.0061], ["O", "4e", 0.4662, 0.0295, 0.2266]], "relaxed_in": "r²SCAN", "starting_structure": "a calculated one from the Alexandria database"}, "ground_state": {"method": "r²SCAN", "program": "our DFT code", "energy_above_hull_meV_per_atom": 9, "magnetic_order": "none"}, "notes_on_the_results": {"notes": ["The highest energy at which Ba 5p holds most of the states is −9.81 eV, with no empty range between that and the next filled states.", "The remaining notes are on the crystal's structure and ground state.", "The crystal lies 9 meV per atom above another structure of this formula, one from the Materials Project in space group P2_1/c too but with its atoms arranged differently."]}, "run_times": {"this_property": ["Our DFT code, r²SCAN single point with density of states, 2 runs (40 atoms, 45 k-points, 350-point k-mesh for the density of states): 1.7 to 1.8 min each on 16 vCPUs (AMD EPYC).", "Of these, the runs added for the analysis of the shells (methods run: r²SCAN) used 29 vCPU-minutes.", "Of these, the runs added for the analysis of the band edges (methods run: r²SCAN) used 27 vCPU-minutes.", "A calculation may also rest on runs that weren't added for it."]}}